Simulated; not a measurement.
{"formula": "La2CoSnO6", "space_group": "C2/m", "property": "Bader charges", "method": {"name": "r²SCAN+U (U = 2.3 eV on Co), with Bader's analysis of the density", "program": "our DFT code", "known_error": "In our tests on over 100 crystals, our DFT code's and VASP's mean charges of an element differed by 0.01 e in the median, and by about 0.3 e at most, in perchlorates, where our DFT code's match a calculation with all the electrons."}, "notes": ["A Bader charge is not an oxidation state: in a salt it's usually smaller, and in an alloy it also counts how the atoms share the space.", "Our own script averages the atoms' charges, and gives any maximum of the density on a bond between two like atoms of a non-metal or metalloid to those atoms.", "The values leave out spin–orbit coupling.", "The remaining notes are on the crystal's structure and ground state.", "In our tests on oxides, the gap in r²SCAN with a U missed measured ones by 0.5 eV on average, and was about as often too wide as too narrow.", "r²SCAN+U can choose the wrong magnetic order, or give one to a crystal that really has none."], "structure": {"cell": {"a": 9.898, "b": 5.653, "c": 5.701, "beta": 124.74}, "sites": [["La", "4i", 0.2515, 0, 0.7672], ["Co", "2a", 0, 0, 0], ["Sn", "2d", 0, 0.5, 0.5], ["O", "4i", 0.2562, 0, 0.3584], ["O", "8j", 0.0586, 0.2506, 0.8058]], "relaxed_in": "r²SCAN+U (U = 2.3 eV on Co)", "starting_structure": "a calculated one from the Alexandria database"}, "values": {"mean_charges_e": {"La": 2.15, "Co": 1.41, "Sn": 2.52, "O": -1.37}, "mean_basin_volumes_Å3": {"La": 18.2, "Co": 8.9, "Sn": 9.5, "O": 12.7}}, "ground_state": {"method": "r²SCAN+U", "program": "our DFT code", "energy_above_hull_meV_per_atom": 13, "magnetic_order": "antiferromagnetic"}, "run_times": {"this_property": ["Our DFT code, r²SCAN+U single point with Bader charges (20 atoms, 192 k-points, spin-polarised): 81 s on 16 vCPUs (AMD EPYC)."]}}